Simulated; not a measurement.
{"formula": "YMgZn3", "space_group": "Cmcm", "property": "Bader charges", "method": {"name": "r²SCAN, with Bader's analysis of the density", "program": "our DFT code", "known_error": "In our tests on over 100 crystals, our DFT code's and VASP's mean charges of an element differed by 0.01 e in the median, and by about 0.3 e at most, in perchlorates, where our DFT code's match a calculation with all the electrons."}, "notes": ["Sites are numbered by element in the order of the structure's list, and are given only where an element's atoms differ by 0.05 e or more.", "A Bader charge is not an oxidation state: in a salt it's usually smaller, and in an alloy it also counts how the atoms share the space.", "Our own script averages the atoms' charges, and gives any maximum of the density on a bond between two like atoms of a non-metal or metalloid to those atoms.", "Electrons between the atoms, as in an electride, count as an atom's unless the density has a maximum there."], "structure": {"cell": {"a": 3.47, "b": 25.329, "c": 4.395}, "sites": [["Y", "4c", 0, 0.076, 0.25], ["Mg", "4c", 0, 0.7869, 0.25], ["Zn", "4c", 0, 0.3748, 0.25], ["Zn", "4c", 0, 0.4753, 0.25], ["Zn", "4c", 0, 0.6761, 0.25]], "relaxed_in": "r²SCAN", "starting_structure": "a calculated one from the Alexandria database"}, "values": {"mean_charges_e": {"Y": 1.61, "Mg": 1.45, "Zn": -1.02}, "charges_of_unlike_sites_e": {"Zn1": -0.92, "Zn2": -0.78, "Zn3": -1.36}, "mean_basin_volumes_Å3": {"Y": 16.1, "Mg": 8.0, "Zn": 24.1}}, "ground_state": {"method": "r²SCAN", "program": "our DFT code", "energy_above_hull_meV_per_atom": 44, "magnetic_order": "none"}, "run_times": {"this_property": ["Our DFT code, r²SCAN single point with Bader charges (10 atoms, 540 k-points): 45 s on 4 vCPUs (AMD EPYC)."]}}